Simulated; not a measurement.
{"formula": "Sr2Ag4In5", "space_group": "Immm", "property": "relaxed structure and formation energy", "method": {"name": "r²SCAN", "program": "dft", "known_error": "On alloys and other crystals with few anions or none in our tests, it missed measured formation enthalpies by 0.05 eV per atom and volumes by 1.5% on average. Its competing phases and elements may have used any of our builds. Put on one zero, their energies agreed within 0.13 meV per atom in nine of ten, but about one magnetic run in fifty ended in another state."}, "notes": ["The hull is built from a list of measured and predicted phases of these elements, in the same method. Most of those were relaxed by a learned potential and then loosely by DFT, which in a few left the potential's cell as it was.", "In our tests the cohesive energies of 22 transition metals missed by 0.4 eV per atom on average, and a compound carries its elements' errors in proportion.", "The states at the Fermi level are averaged over about 0.1 eV.", "A label such as In1 counts that element's sites, in the structure's order.", "The formation energy is relative to fcc Sr (ferromagnetic in r²SCAN, unlike the real metal; the moments lower that metal by about 8 meV per Sr atom), fcc Ag and tetragonal In.", "Our list of phases has no other structure of this formula, so none was compared."], "values": {"formation_energy_eV_per_atom": -0.29, "energy_above_hull_meV_per_atom": 70, "cohesive_energy_eV_per_atom": 2.75, "band_gap_eV": 0.0, "states_at_fermi_level_per_eV_per_atom": 0.37, "unenhanced_sommerfeld_coefficient_mJ_per_K2_per_mol_of_atoms": 0.87, "density_g_per_cm3": 7.3, "volume_Å3_per_atom": 24.4, "magnetic_order": "none", "dimensions_of_bonding": 3, "is_polar": false, "nearest_neighbours_Å": {"Ag–In": 2.79, "Sr–Ag": 3.16}, "neighbours": {"Sr": "6 Ag (2 at 3.16 and 4 at 3.39 Å) and 10 In (4 at 3.57, 2 at 3.66 and 4 at 3.87 Å)", "Ag": "5 In (1 at 2.79, 2 at 2.87 and 2 at 3.15 Å), 3 Ag (1 at 2.97 and 2 at 3.45 Å) and 3 Sr (1 at 3.16 and 2 at 3.39 Å)", "In1": "4 Ag at 2.79 Å, 4 In at 3.28 Å and 4 Sr at 3.66 Å [icosahedron]", "In2": "4 Ag (2 at 2.87 and 2 at 3.15 Å), 4 In at 3.03 to 3.42 Å and 4 Sr (2 at 3.57 and 2 at 3.87 Å)"}, "lowest_mixture_of_other_formulas": [{"formula": "SrIn2", "space_group": "P6_3/mmc", "share_of_atoms": 0.409, "formation_energy_eV_per_atom": -0.621, "structure_is_from": "the Materials Project"}, {"formula": "Ag7In", "space_group": "Fm-3m", "share_of_atoms": 0.364, "formation_energy_eV_per_atom": -0.032, "structure_is_from": "Alexandria"}, {"formula": "SrAgIn3", "space_group": "I4mm", "share_of_atoms": 0.227, "formation_energy_eV_per_atom": -0.415, "structure_is_by_analogy": true}], "energy_above_that_mixture_meV_per_atom": 70}, "structure": {"cell": {"a": 6.068, "b": 9.236, "c": 9.578}, "sites": [["Sr", "4i", 0, 0, 0.2144], ["Ag", "8l", 0, 0.3392, 0.2536], ["In", "2b", 0, 0.5, 0.5], ["In", "8n", 0.2499, 0.3147, 0]], "relaxed_in": "r²SCAN", "before_relaxation": {"source": "a calculated one from the Alexandria database", "space_group": "Immm", "cell": {"a": 6.131, "b": 9.261, "c": 9.703}, "sites": [["Sr", "4i", 0, 0, 0.2125], ["Ag", "8l", 0, 0.3384, 0.2541], ["In", "2b", 0, 0.5, 0.5], ["In", "8n", 0.25, 0.3176, 0]]}}, "notes_on_the_results": {"notes": ["DFT reaches this structure both by itself and after a learned potential has taken the relaxation's first steps. No distortion of lower symmetry was looked for, except any that an order of spins or orbitals brings, so the crystal may be unstable against one.", "No lower state came from starting with parallel spins."]}, "run_times": {"relaxation_and_ground_state": ["The learned potential PET-MAD, first guess at the structure, which DFT may not use (11 atoms): 15 s on 4 vCPUs (AMD EPYC).", "r²SCAN single point, 9 runs (11 atoms): from 11 s (32 k-points, spin-polarised) to 24 s (320 k-points) on 4 vCPUs (AMD EPYC), summing to 2.4 min.", "r²SCAN single point (11 atoms, 360 k-points): 12 s on 16 vCPUs (AMD EPYC).", "r²SCAN relaxation, 4 runs (11 atoms): from 12 s (144 k-points, 5 steps) to 28 s (320 k-points, 10 steps) on 16 vCPUs (AMD EPYC), summing to 73 s.", "r²SCAN relaxation (11 atoms, 48 k-points, 4 steps): 10 s on 4 vCPUs (AMD EPYC).", "r²SCAN single point with band energies (11 atoms, 180 k-points, bands at 136 k-points): 17 s on 16 vCPUs (AMD EPYC).", "Together these used 38 vCPU-minutes."]}}